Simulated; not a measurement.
{"formula": "Ba2Pt3", "space_group": "Cmce", "property": "Bader charges", "method": {"name": "r²SCAN, with Bader's analysis of the density", "program": "our DFT code", "known_error": "In our tests on over 100 crystals, our DFT code's and VASP's mean charges of an element differed by 0.01 e in the median, and by about 0.3 e at most, in perchlorates, where our DFT code's match a calculation with all the electrons."}, "notes": ["Sites are numbered by element in the order of the structure's list, and are given only where an element's atoms differ by 0.05 e or more.", "A Bader charge is not an oxidation state: in a salt it's usually smaller, and in an alloy it also counts how the atoms share the space.", "Our own script averages the atoms' charges, and gives any maximum of the density on a bond between two like atoms of a non-metal or metalloid to those atoms.", "Electrons between the atoms, as in an electride, count as an atom's unless the density has a maximum there.", "The values leave out spin–orbit coupling."], "structure": {"cell": {"a": 5.546, "b": 10.624, "c": 8.568}, "sites": [["Ba", "8f", 0, 0.1559, 0.4092], ["Pt", "4a", 0, 0, 0], ["Pt", "8e", 0.25, 0.4132, 0.25]], "relaxed_in": "r²SCAN", "starting_structure": "a calculated one from the Open Quantum Materials Database"}, "values": {"mean_charges_e": {"Ba": 1.26, "Pt": -0.84}, "charges_of_unlike_sites_e": {"Pt1": -0.8, "Pt2": -0.86}, "mean_basin_volumes_Å3": {"Ba": 25.1, "Pt": 25.3}}, "ground_state": {"method": "r²SCAN", "program": "our DFT code", "energy_above_hull_meV_per_atom": 0, "magnetic_order": "none"}, "run_times": {"this_property": ["Our DFT code, r²SCAN single point with Bader charges (10 atoms, 400 k-points): 41 s on 4 vCPUs (AMD EPYC)."]}}